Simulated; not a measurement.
{"property": "adsorption energy", "adsorbate": "BF3", "adsorbate_name": "boron trifluoride", "adsorbate_formula": "BF3", "surface": "bare amorphous InGaZnO₄", "series": ["Adsorption of the compounds MF3 on bare amorphous InGaZnO₄, changing the central atom M"], "definition": "The energy of the slab with one adsorbate, less those of the relaxed clean slab and the free adsorbate, so that a negative one means binding. It has no zero-point, thermal or spin–orbit term.", "method": "Plane-wave PAW DFT, with a dipole correction and Gaussian smearing of 0.01 eV, extrapolated to none. r²SCAN+rVV10 relaxed the slabs at a cutoff of 570 eV with the Γ point. rev-vdW-DF2, RPBE-D3, HSE06-D3 and ωB97M-V are self-consistent single points on those structures, at 510 eV (570 for ωB97M-V). D3 is the dftd3 library's, with zero damping for RPBE and Becke–Johnson damping for HSE06. The free adsorbate is in a box, at Γ. The DFT code's cutoffs are the middle of a smooth edge, and its single points have its search for lower electronic states. The slab's runs have no spin, and that with the adsorbate was tested for a magnetic state.", "slab": "The slab was cut from a glass that the learned potential PET-MAD-S 1.6 quenched from the melt, and that r²SCAN+rVV10 relaxed to zero stress. Its lower part is held, and carries three split water molecules. That potential placed the water, and annealed the slab, and r²SCAN+rVV10 then chose among several forms. Its cell has 51 O, 12 Zn, 12 In, 12 Ga and 6 H, and one adsorbate on one side, which is 0.86 per nm².", "search": "The learned potential PET-MAD with D3 and another learned potential proposed poses from 208 starts and 48 further moves. DFT took a few steps in 10 trials, and went on to relax 4. The search was for the whole molecule, and didn't look for its reactions, whose products may lie much lower. Starts were put in contact, so a barrier may lie between the gas and a structure here.", "known_errors": "Against 25 measured energies of small molecules on bare MgO, TiO₂ and ZnO, r²SCAN+rVV10 passed our check. It missed them by 0.12 eV on average (20% of their mean), always binding too strongly, and changes between like cases by 0.08 eV (23%). The other methods' errors in the energies were 9% in rev-vdW-DF2, 17% in RPBE-D3, 24% in HSE06-D3 and 19% in ωB97M-V. None of those adsorbates had B or F, so this case counts as unchecked. In 76 adsorptions of molecules on silicon and, less often, its oxide and nitride, mostly weak ones, the mean differences from our values corrected to CCSD(T) were 8% (0.05 eV) for r²SCAN+rVV10, 10% for rev-vdW-DF2, 12% for ωB97M-V, 15% for RPBE-D3 and 17% for HSE06-D3. In 70 random cases, two searches that were at least as thorough as this one differed by over 0.05 eV in five (by up to 1.2 eV, or about 50%), and in a sixth only one of them found a minimum with the molecule whole. So a lower structure is missed in a few per cent or more. In 25 cases, 1.3 to 2 times the area moved the energy by 0.02 eV on average (1%), and 0.19 at most. In 27 cases on nine crystalline faces, a slab half as thick again moved it by 0.01 eV on average (1%) and 0.08 at most, but on rutile TiO₂(110) the thickness moved it by up to 0.3 eV (12%). ", "notes": ["This is one patch of 1.2 nm² of one glass, whose sites differ from each other and from other patches'."], "adsorption_energy_eV": {"r²SCAN+rVV10": -1.9, "rev-vdW-DF2": -1.55, "RPBE-D3": -1.34, "HSE06-D3": -1.8, "ωB97M-V": -1.9}, "agreement": "The 5 functionals agree on the sign. They span 0.56 eV, or 29% of r²SCAN+rVV10's value.", "log10_of_the_desorption_rate_per_s": {"about": "Only an estimate, which takes the binding energy for the barrier. Its prefactor of 1e16 per second is assumed, and could be off by two or three powers of ten. Each 0.1 eV of error in the energy is about another, and r²SCAN+rVV10 mostly binds too strongly, so the true rate is probably higher, and may lie outside the range. A reaction may come first.", "150 °C": {"r²SCAN+rVV10": -7, "range_over_the_functionals": [-7, 0]}, "300 °C": {"r²SCAN+rVV10": -1, "range_over_the_functionals": [-1, 4]}}, "in_r²SCAN+rVV10": {"geometry": {"about": "A bond here is a distance within 0.4 Å of the sum of two covalent radii, or 0.3 Å with H.", "binding": "Its B is bonded to 1 O of the surface; 1 of its F is bonded to 1 Zn of the surface.", "bonds_to_the_surface": {"adsorbate B (which had bonds to 3 F) to surface O (which had bonds to 2 Ga)": {"ang": [1.49], "bond_index_ICOBI": [0.76]}, "adsorbate F (which had bonds to 1 B) to surface Zn (which had bonds to 3 O)": {"ang": [2.02], "bond_index_ICOBI": [0.13]}}, "height_of_its_lowest_F_over_the_outermost_O_ang": -0.05, "its_most_changed_bonds_free_and_adsorbed_ang": {"B–F": [[1.311, 1.536], [1.311, 1.36], [1.311, 1.345]]}, "angles_free_and_adsorbed_deg": {"at its bonded B": [[120.0, 120.0, 120.0], [105.7, 106.3, 118.1]]}, "largest_move_in_the_slab_but_for_H_ang": {"Zn": 0.31}, "shortest_distance_to_its_periodic_images_ang": 8.82}, "parts_of_the_energy_eV": {"straining_the_slab": 0.51, "straining_the_adsorbate": 2.16, "joining_the_two_in_those_shapes": -4.57}, "rVV10's_term_within_the_whole_eV": -0.17, "bader_charges_e": {"net_on_the_adsorbate's_atoms": -0.04, "at_its_closest_bonds_before_and_after": {"adsorbate B (which had bonds to 3 F)": [2.51, 2.5], "surface O (which had bonds to 2 Ga)": [-1.22, -1.39], "adsorbate F (which had bonds to 1 B)": [-0.84, -0.83], "surface Zn (which had bonds to 3 O)": [1.28, 1.36]}}, "dipole_of_the_free_adsorbate_debye": 0.0, "shift_of_the_vacuum_level_on_adsorption_eV": 0.57, "vibrations": {"about": "Harmonic and unscaled. The slab is fixed but for atoms bonded to the adsorbate (unless 6.5 or more times as heavy as their partner), so some modes are partly the slab's. The zero-point change is with all of it fixed. The adsorbed list has only modes with over 12% of their kinetic energy on the adsorbate. Modes against the surface are rough, and those under 100 cm⁻¹ aren't listed.", "free_per_cm": [1465, 1461, 886, 684, 477, 476], "adsorbed_per_cm": [1300, 1080, 834, 703, 610, 564, 497, 434, 410, 275, 239, 235, 178, 124, 108], "change_of_zero_point_energy_on_adsorption_eV": 0.02}, "other_relaxed_structures": [{"binding": "Its B is bonded to 1 O of the surface.", "closest_bonds": ["adsorbate B (which had bonds to 3 F) to surface O (which had bonds to 1 Ga and 1 In), 1.49 Å"], "energy_from_the_same_zero_eV": -1.8}, {"binding": "Its B is bonded to 1 O of the surface; 1 of its F is bonded to 1 In of the surface.", "closest_bonds": ["adsorbate B (which had bonds to 3 F) to surface O (which had bonds to 1 Ga and 1 In), 1.50 Å", "adsorbate F (which had bonds to 1 B) to surface In (which had bonds to 4 O), 2.23 Å"], "energy_from_the_same_zero_eV": -1.76}], "structure": {"about": "In Å, from the slab's nearest atom, with z along the outward normal.", "cell_ang": [[10.829, 0.0, 0.0], [0.318, 10.751, 0.0], [0.0, 0.0, 28.0]], "adsorbate": ["B 0.59 0.91 1.02", "F 1.77 1.60 0.32", "F 1.12 0.22 2.05", "F -0.30 1.89 1.30"], "nearest_atoms_of_the_slab": ["O 0.00 0.00 0.00", "Zn 1.82 2.83 -1.28", "Ga -0.52 0.94 -1.58", "O 3.14 1.57 -2.16", "Ga 1.12 -1.22 -0.93", "O -0.04 2.64 -1.87", "Zn 4.08 0.09 -1.13", "O 2.92 -1.18 -0.52", "O 0.73 -0.25 -2.42", "O 2.15 4.66 -1.59"]}}, "orbital_levels_from_the_vacuum_eV": {"about": "A thin slab's edges differ from a thick crystal's, and may be those of either face. An empty level within 1.2 eV of the vacuum is left out.", "r²SCAN+rVV10": {"clean_slab_over_the_whole_zone": {"highest_filled": -7.22, "lowest_empty": -5.28}, "free_adsorbate": {"highest_filled": -10.54}, "with_the_adsorbate_on_the_mesh": {"highest_filled": -7.79, "lowest_empty": -5.83, "shares_of_those_on_the_adsorbate": [0.0, 0.01]}}, "HSE06": {"clean_slab_over_the_whole_zone": {"highest_filled": -8.01, "lowest_empty": -4.99}, "free_adsorbate": {"highest_filled": -11.84}, "with_the_adsorbate_on_the_mesh": {"highest_filled": -8.58, "lowest_empty": -5.55, "shares_of_those_on_the_adsorbate": [0.0, 0.0]}}}, "runs_below": "They are those on the slab with its adsorbate, and any that ran out of memory. The references' had like inputs, and are left out with their warnings. The first steps were stopped after six on purpose, which the DFT code can call a failure.", "run_times": ["relaxations with a learned potential, and not DFT (97 atoms): 24 s on one shared H100.", "search for poses with the learned potential PET-MAD-S 1.6.0 and D3 (97 atoms): 1,335 s on 16 vCPUs (AMD EPYC).", "r²SCAN+rVV10 first steps from several poses in the DFT code, 3 runs (97 atoms): 199 to 368 s each on 8 vCPUs (AMD EPYC, Intel Xeon).", "r²SCAN+rVV10 relaxation (97 atoms): 40 s on 8 vCPUs (AMD EPYC).", "r²SCAN+rVV10 forces at displaced structures, for vibrations, in the DFT code (97 atoms): 881 s on 8 vCPUs (AMD EPYC).", "r²SCAN+rVV10 single point, 3 runs (97 atoms): 102 to 154 s each on 8 vCPUs (AMD EPYC, Intel Xeon).", "rev-vdW-DF2 and RPBE single points (97 atoms): 33 s on 8 vCPUs (AMD EPYC).", "HSE06 single point (97 atoms): 333 s on 8 vCPUs (AMD EPYC).", "ωB97M-V single point (97 atoms): 711 s on 8 vCPUs (AMD EPYC)."]}